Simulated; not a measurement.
{"formula": "C8H26Br6O4S4Te", "space_group": "P-1", "property": "effective masses", "method": {"name": "r²SCAN+rVV10 without spin–orbit coupling or phonons, as the bare bands' conductivity masses, averaged over each edge's carriers at 300 K", "program": "The DFT code and BoltzTraP2 26.3.1"}, "notes": ["A carrier's mass is the harmonic mean over directions.", "The distance to the next band is the least at one k-point, among the states within 0.1 eV of the edge.", "A density-of-states mass gives the effective density of states at 300 K, and can lie under the conductivity mass where a band isn't parabolic.", "Spin–orbit coupling on its heavy atoms can change the masses markedly.", "Values are capped at 50 mₑ. A heavier mass is only rough, and the interpolation's noise can make it far too light.", "Coordinates of k are in the reciprocal axes of the conventional cell.", "The remaining notes are on the crystal's structure and ground state.", "In a crystal of molecules, the gap in r²SCAN+rVV10 was typically 35 to 45% narrower than by G₀W₀ in our tests.", "With spin–orbit coupling a gap in r²SCAN+rVV10 is usually too narrow, so it needn't be nearer the real one than the gap without."], "caution": "Some of these results are doubtful; see the notes after them.", "values": {"electron_mass_mₑ": 3.6, "electron_masses_by_direction_mₑ": {"along a": 1.3, "at 25° from b": 25, "at 6° from the normal to the ab plane": "over 50"}, "electron_density_of_states_mass_mₑ": 5.9, "effective_density_of_conduction_states_at_300_K_per_cm3": 3.6e+20, "conduction_bottom_at": "zone-boundary point k = (0, 0.5, 0.5)", "distance_to_the_next_conduction_band_eV": 0.03, "hole_mass_mₑ": 12, "hole_masses_by_direction_mₑ": {"at 11° from [1−10]": 6.9, "at 12° from the normal to the ab plane": 12, "at 17° from [110]": 34}, "hole_density_of_states_mass_mₑ": 8.4, "effective_density_of_valence_states_at_300_K_per_cm3": 6.1e+20, "valence_top_at": "Γ", "distance_to_the_next_valence_band_eV": 0.28}, "structure": {"cell": {"a": 7.98, "b": 9.159, "c": 10.441, "alpha": 66, "beta": 70.81, "gamma": 66.08}, "sites": [["C", "2i", 0.0233, 0.7016, 0.5413], ["C", "2i", 0.246, 0.4827, 0.9185], ["C", "2i", 0.2781, 0.0188, 0.4731], ["C", "2i", 0.4843, 0.2764, 0.762], ["H", "2i", 0.0471, 0.7697, 0.4271], ["H", "2i", 0.0743, 0.5661, 0.5601], ["H", "2i", 0.088, 0.7323, 0.6002], ["H", "2i", 0.1426, 0.4886, 0.8679], ["H", "2i", 0.1925, 0.9752, 0.4431], ["H", "2i", 0.2121, 0.5981, 0.9417], ["H", "2i", 0.2482, -0.0061, 0.5885], ["H", "2i", 0.2615, 0.3743, 1.0156], ["H", "2i", 0.3633, 0.3056, 0.7186], ["H", "2i", 0.4254, 0.9611, 0.4334], ["H", "2i", 0.3853, 0.7501, 0.3144], ["H", "2i", 0.4903, 0.1701, 0.8606], ["H", "2i", 0.4585, 0.3525, 0.39], ["O", "2i", 0.3044, 0.2997, 0.4651], ["O", "2i", 0.4228, 0.6027, 0.66], ["Te", "1a", 0, 0, 0], ["S", "2i", 0.2225, 0.2418, 0.3871], ["S", "2i", 0.4671, 0.4536, 0.8022], ["Br", "2i", 0.0252, 0.6937, 0.1992], ["Br", "2i", 0.1068, 0.0939, 0.1685], ["Br", "2i", 0.3663, 0.8751, 0.8776]], "relaxed_in": "r²SCAN+rVV10", "starting_structure": "a measured one from the Crystallography Open Database"}, "ground_state": {"method": "r²SCAN+rVV10", "program": "dft", "energy_above_hull_meV_per_atom": 95, "magnetic_order": "none"}, "notes_on_the_results": {"notes": ["Electrons, whose edge lies at the zone-boundary point k = (0, 0.5, 0.5): 1.26 mₑ along a, 25.1 at 25° from b and 98 at 6° from the normal to the ab plane, with a harmonic mean of 3.56. Their density-of-states mass, with all bands and valleys, is 5.86 mₑ. At the edge's own wavevector, the next band lies 0.21 eV higher. Among the states within 0.1 eV of the edge, that vertical distance falls to about 0.03 eV.", "HSE06 puts the valence top at zone-boundary point k = (0.5, 0.5, 0.5), so the holes' masses may differ from these.", "With spin–orbit coupling the conduction bottom is at Γ, so the electrons' masses may differ from these."], "on_the_method": {"known_error": "We have no test on crystals of molecules or on bands as narrow as its electrons' and holes', whose masses depend strongly on the functional, and whose real carriers often hop as small polarons."}}, "run_times": {"this_property": ["r²SCAN+rVV10 single point with band energies, 6 runs (49 atoms, 3×3×3 k-mesh): from 15 s (bands at 1 k-point) to 84 s (bands at 320 k-points) on 16 vCPUs (Intel Xeon), summing to 5.0 min.", "BoltzTraP2, band interpolation and Boltzmann transport (49 atoms, 6 bands, 578 irreducible k-points): 4 s on 4 vCPUs (AMD EPYC).", "Together these used 80 vCPU-minutes."]}}